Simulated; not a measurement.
{"material": "amorphous AlN", "defect": "interstitial Al", "method": "These results are calculated by density functional theory, in the hybrid HSE06 unless a key names another functional. The film is modelled by 6 periodic cells, with no surface, which were chosen from 12 for a low energy and a wide gap. First the learned potential PET-MAD-S 1.6 quenched them from the melt at about 100 K/ps, with springs to keep hot anions from pairing. r²SCAN then aged each by keeping whichever of over 100 local disturbances lowered it, and r²SCAN+rVV10 relaxed it to zero stress. Plain r²SCAN then relaxed its atoms once more. Each site is a random hollow of a cell. The film only relaxes about the defect, and isn't melted or annealed with it. The search can move the defect by a bond or more, and to another place at each charge. Our plane-wave PAW DFT code relaxed each charge at fixed volume and spin, first in r²SCAN (500 eV) from distorted starts and from the neighbouring charges' structures, and then in HSE06 (450 eV) from the best of those, at the k-point (¼, ¼, ¼), with Γ too for the band edges. Spin–orbit coupling and zero-point motion are left out. Charged cells have Kumagai and Oba's correction, and vertical levels that of Gake et al., both in our own code, with the film's dielectric constants from perturbation theory in r²SCAN, at Γ in one to three of its cells.", "known_error": "In our tests, mostly on vacancies, H and main-group guests in oxides and nitrides, a site's thermodynamic level in HSE06 moved by 0.05 eV in VASP at the same structures (root mean square), by 0.2 in a cell four times as large, and by 0.2 with 60% more starts, which moved a mean of six sites by 0.1. Most hardly moved, and a few by 1 eV or more. Those starts moved HSE06's vertical levels by 0.4 eV, and formation energies in both HSE06 and r²SCAN by 0.2, apart from two sites in Si₃N₄. Where we compared them, HSE06's gaps of such cells lay from about 1.5 eV under measured ones (SiO₂ and AlN) to about 1 over (Nb₂O₅), so whether a level near an edge is in a real film's gap isn't settled.", "check_against_measurements": "We found no measured level of an identified defect in an amorphous nitride. In HSE06, eleven vertical levels in amorphous oxides were 0.9 eV from measured absorption, photoemission and detrapping energies (root mean square), which misses our bar of 0.6, though an absorption also has the attraction that these leave out. The error in a change was 1.2 eV, against 2.1 for predicting none. HSE06's thermodynamic levels in two silicate glasses failed against redox potentials in melts: under 80% of pairs were in order, and changes were worse than predicting none. A melt compensates each charge and these cells don't, and the errors follow the defect's charge, by about 1 eV for each unit.", "definitions": "A level is the Fermi level at which two relaxed charges are equal in energy, whatever barrier lies between them. A vertical level keeps the atoms of its first charge, and has no attraction between electron and hole. Each method's edges are its own highest filled and lowest empty levels of the same cell with nothing added. They can be tail states, and they and the film's own traps can lie on the miscoordinated atoms that a fast quench leaves. U is the level at which a charge gains an electron less that at which it loses one. It is given only at sites where every carrier is on or beside the defect, so its mean needn't be the difference of the mean levels. A carrier counts as spread if under about half of it lies in a sphere of 15 atoms' volume. So small a cell can't hold a shallow, hydrogen-like state. A state with no unpaired electron is spin-restricted. Each method has its own state of each charge, which is the lowest that it found, except that one with a spread carrier has to be 0.7 eV lower to count, and one with a carrier trapped elsewhere 0.5 eV. Charges that weren't tried can be lower, as the film itself can trap further carriers. A bond is any contact within 0.45 Å of the covalent radii's sum that no third atom bridges at over 80°. Formation energies have the Fermi level at the method's own valence edge, and exchange atoms with fcc Al. They leave out what the glass itself gained, where undoing the defect shows a gain. An atom's spin or share is that in its Voronoi cell.", "charges_tried": ["+3", "+2", "+1"], "site": "6 of 6", "place_angstrom": [0.2, 5.34, 4.41], "the_host_cells_atoms_by_number_of_bonds_in_r2scan": {"Al": {"4": 51, "5": 3}, "N": {"3": 1, "4": 49, "5": 4}}, "structure_before_relaxing_made_from_the_r2scan_host": {"lattice_angstrom": [[10.345, -0.01, -0.03], [-0.01, 10.449, 0.136], [-0.03, 0.136, 10.866]], "positions_angstrom": {"Al1": [2.64, 5.75, 8.43], "Al2": [3.62, 6.28, 2.15], "Al3": [2.04, 7.48, 6.22], "Al4": [5.3, 8.12, 1.53], "Al5": [7.94, 7.96, 10.66], "Al6": [5.84, 3.14, 5.08], "Al7": [6.92, 2.48, 2.46], "Al8": [7.65, 4.36, 9.12], "Al9": [6.53, 1.86, 7.75], "Al10": [9.34, 6.82, 5.36], "Al11": [10.36, 9.59, 3.05], "Al12": [4.44, 0.67, 1.73], "Al13": [5.62, 0.11, 3.79], "Al14": [2.45, 4.37, 10.92], "Al15": [2.85, 9.92, 7.93], "Al16": [1.67, 7.42, 3.79], "Al17": [7.8, 7.5, 7.73], "Al18": [8.33, 1.03, 4.96], "Al19": [0.64, 2.03, 5.98], "Al20": [1.8, 2.66, 8.92], "Al21": [5.23, 5.73, 10.55], "Al22": [6.14, 2.59, 10.86], "Al23": [9.36, 6.73, 2.47], "Al24": [0.4, 8.05, 8.86], "Al25": [0.54, 1.56, 3.34], "Al26": [3.15, 2.39, 3.88], "Al27": [5.68, 9.65, 6.61], "Al28": [4.69, 4.04, 8.49], "Al29": [10.06, 10.11, 10.99], "Al30": [8.53, 9.84, 7.49], "Al31": [0.27, 9.4, 5.95], "Al32": [2.78, 9.32, 10.89], "Al33": [9.11, 4.09, 4.35], "Al34": [3.48, 5.15, 5.01], "Al35": [10.17, 5.59, 10.41], "Al36": [7.68, 0.61, 10.3], "Al37": [5.56, 6.44, 7.21], "Al38": [9.65, 2.34, 0.02], "Al39": [3.6, 1.76, 6.74], "Al40": [4.8, 7.65, 4.52], "Al41": [7.97, 4.5, 6.61], "Al42": [4.19, 0.7, 9.64], "Al43": [6.62, 5.7, 3.8], "Al44": [1.18, 4.6, 2.5], "Al45": [5.08, 8.02, 9.23], "Al46": [2.92, 10.09, 4.82], "Al47": [0.63, 4.9, 7.14], "Al48": [1.4, 7.38, 0.96], "Al49": [4.95, 3.97, 2.18], "Al50": [7.71, 8.61, 4.57], "Al51": [1.81, 1.55, 1.06], "Al52": [8.36, 4.76, 1.29], "Al53": [7.67, 10.29, 2.05], "Al54": [9.46, 1.95, 8.0], "N55": [5.98, 4.13, 9.87], "N56": [0.46, 7.91, 2.46], "N57": [3.27, 7.87, 1.24], "N58": [9.7, 2.33, 4.52], "N59": [6.03, 7.5, 10.78], "N60": [3.22, 0.49, 0.4], "N61": [3.07, 8.22, 4.76], "N62": [5.84, 9.87, 2.08], "N63": [0.7, 6.13, 8.79], "N64": [7.28, 4.28, 4.94], "N65": [0.55, 7.65, 5.19], "N66": [1.05, 10.38, 4.45], "N67": [7.84, 1.72, 0.98], "N68": [8.13, 6.94, 3.87], "N69": [2.37, 2.3, 5.52], "N70": [3.87, 0.68, 3.49], "N71": [0.99, 8.83, 10.5], "N72": [4.44, 6.21, 8.76], "N73": [2.98, 4.07, 9.14], "N74": [9.6, 5.1, 5.93], "N75": [1.31, 5.5, 0.75], "N76": [8.6, 8.37, 6.25], "N77": [0.31, 0.53, 1.61], "N78": [4.03, 4.94, 0.94], "N79": [1.45, 8.81, 7.45], "N80": [6.04, 1.22, 9.56], "N81": [8.82, 8.44, 8.93], "N82": [5.07, 6.1, 5.5], "N83": [7.96, 3.04, 7.82], "N84": [8.89, 6.48, 0.65], "N85": [5.23, 2.29, 1.53], "N86": [1.81, 2.74, 2.59], "N87": [3.94, 10.38, 6.47], "N88": [1.17, 2.86, 10.68], "N89": [6.04, 8.19, 7.69], "N90": [8.58, 10.01, 3.69], "N91": [6.69, 1.64, 4.13], "N92": [2.9, 1.29, 8.42], "N93": [3.86, 9.33, 9.39], "N94": [2.34, 5.64, 6.58], "N95": [5.27, 6.83, 2.89], "N96": [7.3, 5.74, 7.82], "N97": [5.13, 2.9, 6.97], "N98": [8.31, 9.46, 0.56], "N99": [9.69, 4.82, 2.73], "N100": [4.41, 3.75, 4.01], "N101": [9.81, 0.56, 6.61], "N102": [7.1, 0.41, 6.77], "N103": [9.38, 1.06, 9.64], "N104": [6.82, 4.38, 2.23], "N105": [5.96, 9.05, 4.88], "N106": [8.92, 4.17, 10.49], "N107": [0.53, 3.06, 7.61], "N108": [2.39, 5.72, 3.46], "Al109": [0.2, 5.34, 4.41]}}, "gap_in_hse06_ev": 3.47, "gap_in_r2scan_ev": 2.75, "levels": [{"charges": "+3/+2", "above_valence_edge_in_hse06_ev": 2.3, "below_conduction_edge_in_hse06_ev": 1.17, "above_valence_edge_in_r2scan_ev": 1.66}, {"charges": "+2/+1", "above_valence_edge_in_hse06_ev": 2.56, "below_conduction_edge_in_hse06_ev": 0.91, "above_valence_edge_in_r2scan_ev": 2.08}], "vertical_levels": [{"from_charge": "+2", "to_charge": "+3", "above_valence_edge_in_hse06_ev": 0.96, "below_conduction_edge_in_hse06_ev": 2.51}, {"from_charge": "+1", "to_charge": "+2", "above_valence_edge_in_hse06_ev": 1.53, "below_conduction_edge_in_hse06_ev": 1.94}], "u_by_charge_in_hse06_ev": {"+2": 0.26}, "states_in_hse06": [{"charge": "+3", "unpaired_electrons": 0, "lowest_of_the_charges_tried_at_fermi_levels": "below 2.30 eV", "formation_energy_in_r2scan_ev": -2.3, "correction_included_in_hse06_ev": 1.98, "bonds_of_the_added_Al": "N at 1.87, N at 1.87, N at 1.99, N at 2.09, N at 2.15 Å", "other_minima": [{"uncorrected_energy_over_this_in_hse06_ev": 0.07, "unpaired_electrons": 0}], "unpaired_electrons_tried_in_either_method": [0], "starts": {"HSE06": 2, "r²SCAN": 8}, "largest_force_ev_per_angstrom": 0.007, "relaxed_positions_of_atoms_that_moved_over_0.15_angstrom": {"Al11": [10.12, 9.67, 2.83], "Al16": [1.63, 8.22, 3.74], "Al34": [3.67, 5.16, 4.99], "Al44": [1.32, 4.52, 2.44], "Al46": [2.94, 10.29, 4.97], "Al47": [0.55, 4.85, 7.33], "Al52": [7.96, 4.88, 0.94], "N57": [3.19, 7.92, 1.36], "N65": [0.6, 7.45, 5.11], "N66": [1.0, 10.11, 4.29], "N69": [2.36, 1.87, 5.44], "N77": [0.22, 0.64, 1.51], "N94": [2.26, 5.58, 6.44], "N99": [10.1, 5.03, 3.23], "N108": [2.43, 5.63, 3.58], "Al109": [0.96, 5.66, 4.73]}}, {"charge": "+2", "unpaired_electrons": 1, "carriers": "on or beside the defect", "lowest_of_the_charges_tried_at_fermi_levels": "above 2.30 eV and below 2.56 eV", "formation_energy_in_r2scan_ev": -0.63, "correction_included_in_hse06_ev": 1.06, "bonds_of_the_added_Al": "N at 1.91, N at 1.95, N at 1.98, N at 2.04 Å", "atoms_with_most_spin": [{"atom": "Al109", "spin": 0.4}], "unpaired_electrons_tried_in_either_method": [1], "starts": {"HSE06": 1, "r²SCAN": 13}, "largest_force_ev_per_angstrom": 0.032, "relaxed_positions_of_atoms_that_moved_over_0.15_angstrom": {"Al16": [1.77, 7.7, 3.68], "Al34": [3.69, 5.18, 4.97], "Al46": [2.89, 10.25, 4.92], "Al47": [0.49, 4.84, 7.42], "N65": [0.65, 7.33, 5.11], "N66": [0.98, 10.22, 4.4], "N69": [2.36, 1.92, 5.47], "Al109": [1.09, 5.47, 5.0]}}, {"charge": "+1", "unpaired_electrons": 0, "carriers": "on or beside the defect", "lowest_of_the_charges_tried_at_fermi_levels": "above 2.56 eV", "formation_energy_in_r2scan_ev": 1.45, "correction_included_in_hse06_ev": 0.35, "bonds_of_the_added_Al": "N at 1.96, N at 1.96, N at 2.07, N at 2.15, Al at 2.55, Al at 2.68 Å", "other_minima": [{"uncorrected_energy_over_this_in_hse06_ev": 0.15, "unpaired_electrons": 2, "carriers": "some trapped elsewhere in the film"}, {"uncorrected_energy_over_this_in_hse06_ev": 0.17, "unpaired_electrons": 0}], "unpaired_electrons_tried_in_either_method": [0, 2], "starts": {"HSE06": 3, "r²SCAN": 20}, "largest_force_ev_per_angstrom": 0.038, "relaxed_positions_of_atoms_that_moved_over_0.15_angstrom": {"Al16": [1.78, 7.66, 3.71], "Al34": [3.7, 5.19, 4.96], "Al44": [1.13, 4.52, 2.62], "Al46": [2.88, 10.26, 4.93], "Al47": [0.46, 4.87, 7.46], "N65": [0.67, 7.28, 5.13], "N66": [0.98, 10.2, 4.41], "N69": [2.37, 1.85, 5.48], "N74": [9.61, 5.16, 6.07], "Al109": [1.11, 5.37, 5.02]}}]}